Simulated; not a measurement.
{"material": "amorphous Ti₀.₈Si₀.₂O₂ on SiGe", "family": "amorphous insulators on silicon, germanium and other cubic channels", "design": {"channel": "SiGe", "host": "Ti", "guest": "Si", "share": 0.2, "nitrogen": 0}, "what": "one periodic stack of amorphous Ti₀.₈Si₀.₂O₂ and SiGe(001), with two interfaces", "formula": "Ti32Ge44O96Si52", "method": "A stack is periodic, with two abrupt interfaces on SiGe(001), and has no native oxide, interlayer, hydrogen or fixed charge. The insulator has just enough extra anions to take the electrons of the faces' cut bonds. The channel is an unstrained, ordered cell of eight atoms, and not a random alloy. The insulator was melted and quenched between the faces by the learned potential PET-MAD, with every mass set to 25 u, under restraints that keep the channel whole, its back bonds free of anions, the anions apart and the film unpolarised. Then r²SCAN relaxed it for up to about eight steps at one k-point, with the channel's inner planes held, and lined up the two sides by the potentials at their atoms. The insulator's edges are medians over 6 cells of the glass alone, which PET-MAD quenched and r²SCAN relaxed. They are from PBE0 with 1/ε∞ of exact exchange, in one snapshot of PET-MAD's zero-point and 300 K vibrations. The channel's edges are HSE06's at r²SCAN's lattice, with the valence edge raised as spin–orbit coupling raises r²SCAN's. The code is our DFT code, but for the channel's lattice and spin–orbit shift and the glass's ε∞, which are VASP's.", "check_against_measurements": {"summary": "This method failed its check, against internal photoemission from one group on 12 channels and photoemission from seven groups on silicon. Between channels, a change in the insulator's conduction edge over the channel's valence edge was 0.68 eV off (root mean square), where 0.5 was allowed and predicting no change gives 0.70. A change of insulator was 0.69 eV off for electrons, against 0.64, and 0.87 for holes, against 0.92. Without silica, both were about twice as far off as predicting no change. Against internal photoemission, the conduction edges of insulators other than silica lay 0.5 eV too low on silicon, on average, and 0.5 eV too high on germanium. Barriers for holes were 0.7 eV too high on average, and Al₂O₃'s and HfO₂'s on silicon 0.9 to 2.3 eV too high. Nine of the alloy channels weren't compared, SiGe among them. The channel's gap, which the barrier for electrons subtracts, is unchecked, as are the density, the permittivity and the bonds.", "properties": {}}, "caveats": ["The potential feels no long-range field, and it sets where the ions near the interface end up, and so the interface's dipole. Melting eight pairs again in r²SCAN moved their mean barriers by up to 0.7 eV, and the standard errors leave that out.", "A stack has a gap if r²SCAN gives it over 0.3 eV at its one k-point. The others are averaged in, and the mean is unsound if they are the majority.", "By our own rule, a cell is partly crystallised if its cations' strongest Bragg peak is over half a perfect crystal's. Glassy ones have 0.15 to 0.4 of it, and some lie between.", "The hybrid's gaps of these glasses can miss those of real films by about 2 eV either way. Silica's is 9.9 eV against a measured 8.9 (Afanas'ev and Stesmans, 2000)."], "this_stack": {"electron_barrier_ev": 0.973, "hole_barrier_ev": 3.403, "r2scan_gap_at_one_k_point_ev": 0.919}, "mean_of_all_stacks": {"electron_barrier_ev": 0.762, "hole_barrier_ev": 3.614, "percent_with_a_gap": 100.0}, "partly_crystallised": false, "strongest_bragg_peak_of_the_cations": 0.263, "mean_atom_of_the_channel_faces": {"bonds_to_insulator_anions": 2.062, "bonds_to_insulator_cations": 0.062, "bonds_along_the_face": 0.0, "share_with_under_four_bonds": 0.0}, "largest_force_left_ev_angstrom": 0.121, "quench_ps": 13.8, "structure_from_learned_potential": {"lattice_angstrom": [[11.106, 0.0, 0.0], [0.0, 11.106, 0.0], [0.0, 0.0, 31.224]], "sites_fractional": [["Si", 0.0057, 0.0175, 0.463], ["Ge", 0.2201, 0.2202, 0.4475], ["Si", 0.0086, 0.5511, 0.4455], ["Ge", 0.2337, 0.7505, 0.4362], ["Si", 0.5164, 0.0399, 0.4472], ["Ge", 0.7365, 0.2386, 0.4298], ["Si", 0.5259, 0.5183, 0.4451], ["Ge", 0.7182, 0.7395, 0.4431], ["Si", 0.1042, 0.3765, 0.4079], ["Ge", 0.3762, 0.1327, 0.3998], ["Si", 0.1099, 0.8952, 0.3993], ["Ge", 0.3832, 0.6228, 0.4009], ["Si", 0.6142, 0.3836, 0.3956], ["Ge", 0.8905, 0.1069, 0.3996], ["Si", 0.605, 0.8848, 0.4027], ["Ge", 0.8714, 0.6379, 0.3971], ["Si", 0.002, 0.2489, 0.3574], ["Ge", 0.2489, 0.0023, 0.3557], ["Si", 0.0061, 0.7576, 0.3548], ["Ge", 0.2432, 0.4947, 0.3597], ["Si", 0.4994, 0.252, 0.354], ["Ge", 0.7449, 0.9955, 0.3568], ["Si", 0.5007, 0.7503, 0.3561], ["Ge", 0.7489, 0.5033, 0.3545], ["Si", 0.1223, 0.125, 0.3112], ["Ge", 0.3778, 0.375, 0.3112], ["Si", 0.1223, 0.625, 0.3112], ["Ge", 0.3778, 0.875, 0.3112], ["Si", 0.6223, 0.125, 0.3112], ["Ge", 0.8778, 0.375, 0.3112], ["Si", 0.6223, 0.625, 0.3112], ["Ge", 0.8778, 0.875, 0.3112], ["Si", 0.0027, 0.0, 0.2668], ["Ge", 0.2472, 0.25, 0.2668], ["Si", 0.0027, 0.5, 0.2668], ["Ge", 0.2472, 0.75, 0.2668], ["Si", 0.5027, 0.0, 0.2668], ["Ge", 0.7472, 0.25, 0.2668], ["Si", 0.5027, 0.5, 0.2668], ["Ge", 0.7472, 0.75, 0.2668], ["Si", 0.1223, 0.375, 0.2223], ["Ge", 0.3778, 0.125, 0.2223], ["Si", 0.1223, 0.875, 0.2223], ["Ge", 0.3778, 0.625, 0.2223], ["Si", 0.6223, 0.375, 0.2223], ["Ge", 0.8778, 0.125, 0.2223], ["Si", 0.6223, 0.875, 0.2223], ["Ge", 0.8778, 0.625, 0.2223], ["Si", 0.0027, 0.25, 0.1778], ["Ge", 0.2472, 0.0, 0.1778], ["Si", 0.0027, 0.75, 0.1778], ["Ge", 0.2472, 0.5, 0.1778], ["Si", 0.5027, 0.25, 0.1778], ["Ge", 0.7472, 0.0, 0.1778], ["Si", 0.5027, 0.75, 0.1778], ["Ge", 0.7472, 0.5, 0.1778], ["Si", 0.1223, 0.125, 0.1334], ["Ge", 0.3778, 0.375, 0.1334], ["Si", 0.1223, 0.625, 0.1334], ["Ge", 0.3778, 0.875, 0.1334], ["Si", 0.6223, 0.125, 0.1334], ["Ge", 0.8778, 0.375, 0.1334], ["Si", 0.6223, 0.625, 0.1334], ["Ge", 0.8778, 0.875, 0.1334], ["Si", 0.0074, 0.003, 0.0858], ["Ge", 0.2448, 0.2465, 0.0878], ["Si", 0.0085, 0.4986, 0.0895], ["Ge", 0.2496, 0.7491, 0.0857], ["Si", 0.5057, 0.9961, 0.0875], ["Ge", 0.751, 0.2427, 0.0888], ["Si", 0.5056, 0.4982, 0.0909], ["Ge", 0.7475, 0.7492, 0.0904], ["Si", 0.1167, 0.3716, 0.0423], ["Ge", 0.3842, 0.1265, 0.0452], ["Si", 0.1267, 0.8771, 0.0396], ["Ge", 0.3957, 0.6245, 0.0443], ["Si", 0.6208, 0.3677, 0.0482], ["Ge", 0.8847, 0.134, 0.0396], ["Si", 0.6229, 0.8629, 0.043], ["Ge", 0.8902, 0.6334, 0.0494], ["Si", 0.9633, 0.2979, 0.9928], ["Ge", 0.2644, 0.0057, 0.9972], ["Si", 0.9766, 0.7711, 0.9995], ["Ge", 0.2807, 0.4728, 0.0066], ["Si", 0.4864, 0.2678, 0.0008], ["Ge", 0.7668, 0.9779, 0.0023], ["Si", 0.5534, 0.7006, 0.9966], ["Ge", 0.7578, 0.4984, 0.0132], ["Ti", 0.9768, 0.834, 0.6116], ["Ti", 0.8647, 0.1988, 0.6168], ["Si", 0.4399, 0.5487, 0.8536], ["O", 0.72, 0.0746, 0.8071], ["Ti", 0.0498, 0.5582, 0.6501], ["O", 0.2588, 0.0133, 0.7179], ["O", 0.3593, 0.3937, 0.5779], ["O", 0.2161, 0.7953, 0.9307], ["O", 0.0558, 0.9178, 0.7065], ["O", 0.5513, 0.2081, 0.9599], ["O", 0.7496, 0.2303, 0.9153], ["O", 0.0129, 0.1931, 0.5887], ["O", 0.4578, 0.9953, 0.8031], ["Si", 0.3086, 0.461, 0.6205], ["Ti", 0.5214, 0.6219, 0.6675], ["Si", 0.8401, 0.0939, 0.7783], ["Ti", 0.8349, 0.8024, 0.847], ["O", 0.9979, 0.8759, 0.4817], ["O", 0.2607, 0.7796, 0.492], ["O", 0.9966, 0.2643, 0.9433], ["Ti", 0.3365, 0.6374, 0.7583], ["O", 0.9383, 0.8896, 0.8147], ["Ti", 0.1158, 0.7702, 0.7061], ["O", 0.6115, 0.3028, 0.7275], ["Ti", 0.3017, 0.2714, 0.8485], ["O", 0.8562, 0.3995, 0.979], ["O", 0.7124, 0.4421, 0.8026], ["O", 0.6093, 0.8037, 0.5709], ["Ti", 0.3595, 0.0922, 0.7651], ["O", 0.2297, 0.532, 0.958], ["O", 0.159, 0.2838, 0.8173], ["O", 0.171, 0.1175, 0.6452], ["O", 0.4875, 0.0075, 0.5776], ["O", 0.8553, 0.8148, 0.5644], ["Ti", 0.8631, 0.339, 0.9057], ["Ti", 0.7711, 0.1472, 0.5124], ["Ti", 0.1109, 0.0799, 0.6965], ["O", 0.2937, 0.2629, 0.4971], ["O", 0.5413, 0.1896, 0.6379], ["O", 0.3742, 0.9433, 0.9629], ["O", 0.784, 0.4706, 0.8861], ["O", 0.0803, 0.7353, 0.6433], ["Ti", 0.0729, 0.9795, 0.8316], ["O", 0.7971, 0.333, 0.6391], ["O", 0.3863, 0.2163, 0.804], ["O", 0.8761, 0.8694, 0.9854], ["O", 0.6579, 0.6014, 0.9861], ["O", 0.2256, 0.0181, 0.8011], ["Ti", 0.2394, 0.4986, 0.9026], ["O", 0.7537, 0.0716, 0.622], ["O", 0.9337, 0.3011, 0.8563], ["O", 0.6245, 0.6176, 0.4593], ["O", 0.7019, 0.9974, 0.5352], ["Si", 0.7199, 0.5311, 0.844], ["Ti", 0.3502, 0.4072, 0.5211], ["O", 0.1328, 0.6247, 0.4419], ["O", 0.4657, 0.6088, 0.7207], ["O", 0.5003, 0.7379, 0.9514], ["O", 0.5113, 0.7882, 0.6564], ["O", 0.6806, 0.0879, 0.6968], ["O", 0.0906, 0.4371, 0.688], ["O", 0.1767, 0.1096, 0.9666], ["O", 0.0064, 0.6343, 0.7054], ["O", 0.7615, 0.785, 0.4978], ["Ti", 0.8207, 0.0112, 0.6821], ["O", 0.4773, 0.4487, 0.4868], ["O", 0.1785, 0.5252, 0.6121], ["O", 0.8494, 0.9985, 0.7398], ["O", 0.5826, 0.5625, 0.8585], ["O", 0.1299, 0.2177, 0.7274], ["Ti", 0.741, 0.3687, 0.7516], ["Ti", 0.2351, 0.6963, 0.5398], ["O", 0.3028, 0.3601, 0.6573], ["O", 0.6612, 0.542, 0.6521], ["O", 0.7833, 0.2876, 0.481], ["Ti", 0.0833, 0.5213, 0.7422], ["O", 0.757, 0.2157, 0.5647], ["O", 0.3857, 0.3636, 0.985], ["O", 0.8083, 0.4607, 0.7096], ["O", 0.1313, 0.0939, 0.4661], ["O", 0.8662, 0.8726, 0.6502], ["O", 0.1132, 0.5864, 0.8821], ["Si", 0.6439, 0.1365, 0.9285], ["O", 0.239, 0.1017, 0.5641], ["O", 0.3568, 0.7867, 0.7826], ["O", 0.4756, 0.0237, 0.7211], ["O", 0.0711, 0.7338, 0.5532], ["O", 0.0595, 0.9642, 0.5957], ["O", 0.2883, 0.1449, 0.8846], ["O", 0.7022, 0.0227, 0.953], ["Ti", 0.3189, 0.8876, 0.8253], ["O", 0.1659, 0.8459, 0.8495], ["O", 0.2805, 0.7694, 0.6993], ["Ti", 0.1472, 0.173, 0.9143], ["O", 0.5772, 0.095, 0.8852], ["O", 0.433, 0.0196, 0.4894], ["Ti", 0.082, 0.7318, 0.906], ["O", 0.3814, 0.4167, 0.8677], ["Si", 0.1243, 0.0977, 0.5962], ["O", 0.1856, 0.3401, 0.8994], ["Ti", 0.9473, 0.7517, 0.515], ["O", 0.4193, 0.8779, 0.8725], ["Si", 0.7204, 0.8554, 0.5441], ["Ti", 0.2509, 0.3279, 0.7106], ["O", 0.9921, 0.4339, 0.7779], ["Ti", 0.5459, 0.1727, 0.6976], ["O", 0.0219, 0.6909, 0.9603], ["Ti", 0.0054, 0.2842, 0.8043], ["O", 0.1595, 0.6694, 0.7584], ["O", 0.7949, 0.65, 0.8305], ["O", 0.9373, 0.1231, 0.6689], ["O", 0.9482, 0.5978, 0.491], ["O", 0.9136, 0.0809, 0.4979], ["Ti", 0.3738, 0.9109, 0.691], ["O", 0.6856, 0.874, 0.853], ["O", 0.2503, 0.4655, 0.7443], ["O", 0.5099, 0.2093, 0.5475], ["O", 0.4073, 0.5624, 0.6334], ["O", 0.0609, 0.0659, 0.8808], ["O", 0.26, 0.5418, 0.52], ["Ti", 0.4639, 0.8473, 0.6017], ["Si", 0.7869, 0.4699, 0.6581], ["Ti", 0.6087, 0.1279, 0.5912], ["O", 0.3569, 0.943, 0.6373], ["O", 0.3616, 0.628, 0.8873], ["O", 0.6382, 0.1214, 0.4593], ["Ti", 0.3756, 0.8171, 0.9242], ["O", 0.8969, 0.539, 0.6324], ["O", 0.8406, 0.2387, 0.764], ["O", 0.9342, 0.7953, 0.8917], ["O", 0.3788, 0.2261, 0.7229], ["O", 0.3503, 0.7591, 0.5748], ["Ti", 0.3928, 0.1025, 0.5394], ["O", 0.3979, 0.5648, 0.8045], ["O", 0.9769, 0.1083, 0.7996], ["Ti", 0.5979, 0.002, 0.838]]}, "structure_after_r2scan": {"lattice_angstrom": [[11.106, 0.0, 0.0], [0.0, 11.106, 0.0], [0.0, 0.0, 31.224]], "sites_fractional": [["Si", 0.0087, 0.0136, 0.4565], ["Ge", 0.212, 0.2248, 0.4439], ["Si", 0.0136, 0.5506, 0.4443], ["Ge", 0.2349, 0.7496, 0.4367], ["Si", 0.521, 0.035, 0.4469], ["Ge", 0.7351, 0.2413, 0.4309], ["Si", 0.525, 0.5194, 0.445], ["Ge", 0.7197, 0.7363, 0.4416], ["Si", 0.1014, 0.376, 0.4047], ["Ge", 0.3765, 0.1334, 0.4016], ["Si", 0.1127, 0.8919, 0.3997], ["Ge", 0.383, 0.6254, 0.4012], ["Si", 0.6129, 0.383, 0.3965], ["Ge", 0.8859, 0.113, 0.3996], ["Si", 0.6083, 0.8822, 0.4021], ["Ge", 0.8735, 0.637, 0.3972], ["Si", 0.9989, 0.2483, 0.3556], ["Ge", 0.2501, 0.002, 0.3559], ["Si", 0.006, 0.7573, 0.3545], ["Ge", 0.2437, 0.4957, 0.359], ["Si", 0.4983, 0.2513, 0.3543], ["Ge", 0.7455, 0.9965, 0.3563], ["Si", 0.501, 0.7501, 0.3555], ["Ge", 0.7485, 0.5021, 0.3546], ["Si", 0.1223, 0.125, 0.3112], ["Ge", 0.3778, 0.375, 0.3112], ["Si", 0.1223, 0.625, 0.3112], ["Ge", 0.3778, 0.875, 0.3112], ["Si", 0.6223, 0.125, 0.3112], ["Ge", 0.8778, 0.375, 0.3112], ["Si", 0.6223, 0.625, 0.3112], ["Ge", 0.8778, 0.875, 0.3112], ["Si", 0.0027, 0.0, 0.2668], ["Ge", 0.2472, 0.25, 0.2668], ["Si", 0.0027, 0.5, 0.2668], ["Ge", 0.2472, 0.75, 0.2668], ["Si", 0.5027, 0.0, 0.2668], ["Ge", 0.7472, 0.25, 0.2668], ["Si", 0.5027, 0.5, 0.2668], ["Ge", 0.7472, 0.75, 0.2668], ["Si", 0.1223, 0.375, 0.2223], ["Ge", 0.3778, 0.125, 0.2223], ["Si", 0.1223, 0.875, 0.2223], ["Ge", 0.3778, 0.625, 0.2223], ["Si", 0.6223, 0.375, 0.2223], ["Ge", 0.8778, 0.125, 0.2223], ["Si", 0.6223, 0.875, 0.2223], ["Ge", 0.8778, 0.625, 0.2223], ["Si", 0.0027, 0.25, 0.1778], ["Ge", 0.2472, 0.0, 0.1778], ["Si", 0.0027, 0.75, 0.1778], ["Ge", 0.2472, 0.5, 0.1778], ["Si", 0.5027, 0.25, 0.1778], ["Ge", 0.7472, 0.0, 0.1778], ["Si", 0.5027, 0.75, 0.1778], ["Ge", 0.7472, 0.5, 0.1778], ["Si", 0.1223, 0.125, 0.1334], ["Ge", 0.3778, 0.375, 0.1334], ["Si", 0.1223, 0.625, 0.1334], ["Ge", 0.3778, 0.875, 0.1334], ["Si", 0.6223, 0.125, 0.1334], ["Ge", 0.8778, 0.375, 0.1334], ["Si", 0.6223, 0.625, 0.1334], ["Ge", 0.8778, 0.875, 0.1334], ["Si", 0.0066, 0.0039, 0.0864], ["Ge", 0.2461, 0.2447, 0.0877], ["Si", 0.0087, 0.4974, 0.0905], ["Ge", 0.251, 0.7478, 0.0868], ["Si", 0.5056, 0.9953, 0.0878], ["Ge", 0.7513, 0.2427, 0.089], ["Si", 0.5054, 0.4978, 0.091], ["Ge", 0.7445, 0.7503, 0.0915], ["Si", 0.1176, 0.3719, 0.0424], ["Ge", 0.384, 0.1221, 0.044], ["Si", 0.1249, 0.8741, 0.0416], ["Ge", 0.3945, 0.6235, 0.044], ["Si", 0.62, 0.3663, 0.0481], ["Ge", 0.884, 0.1334, 0.0392], ["Si", 0.6219, 0.8623, 0.0426], ["Ge", 0.8839, 0.629, 0.0522], ["Si", 0.9652, 0.2974, 0.9939], ["Ge", 0.2605, 0.9971, 0.998], ["Si", 0.9722, 0.7671, 0.0049], ["Ge", 0.281, 0.471, 0.0068], ["Si", 0.4863, 0.2668, 0.0011], ["Ge", 0.7684, 0.975, 0.0033], ["Si", 0.5504, 0.7008, 0.9968], ["Ge", 0.7549, 0.4979, 0.0132], ["Ti", 0.9911, 0.8202, 0.6085], ["Ti", 0.8886, 0.1822, 0.6144], ["Si", 0.4421, 0.5548, 0.8535], ["O", 0.7461, 0.0769, 0.8065], ["Ti", 0.054, 0.5446, 0.6512], ["O", 0.2732, 0.0098, 0.721], ["O", 0.3488, 0.3683, 0.5741], ["O", 0.1984, 0.786, 0.9237], ["O", 0.074, 0.9077, 0.7044], ["O", 0.5547, 0.2078, 0.9603], ["O", 0.7574, 0.231, 0.9177], ["O", 0.0381, 0.1799, 0.5874], ["O", 0.4795, 0.9968, 0.8084], ["Si", 0.306, 0.4368, 0.6174], ["Ti", 0.5289, 0.5791, 0.6624], ["Si", 0.8666, 0.0925, 0.7778], ["Ti", 0.8431, 0.7976, 0.8474], ["O", 0.0023, 0.8721, 0.4796], ["O", 0.2643, 0.7879, 0.492], ["O", 0.0026, 0.2638, 0.9445], ["Ti", 0.3501, 0.6389, 0.753], ["O", 0.9505, 0.8852, 0.8169], ["Ti", 0.1291, 0.7583, 0.7029], ["O", 0.6371, 0.273, 0.7306], ["Ti", 0.3132, 0.2662, 0.8511], ["O", 0.8592, 0.3995, 0.9791], ["O", 0.7201, 0.4333, 0.8046], ["O", 0.6162, 0.7909, 0.5655], ["Ti", 0.3793, 0.1039, 0.7704], ["O", 0.2315, 0.532, 0.9576], ["O", 0.1776, 0.2749, 0.8174], ["O", 0.197, 0.0968, 0.6439], ["O", 0.5079, 0.9927, 0.5842], ["O", 0.8622, 0.8118, 0.5632], ["Ti", 0.8711, 0.3382, 0.9073], ["Ti", 0.7781, 0.1408, 0.5116], ["Ti", 0.1256, 0.0703, 0.6944], ["O", 0.2663, 0.293, 0.4919], ["O", 0.5661, 0.182, 0.6399], ["O", 0.3558, 0.9269, 0.9607], ["O", 0.7932, 0.47, 0.8863], ["O", 0.0901, 0.7182, 0.6411], ["Ti", 0.091, 0.9714, 0.8311], ["O", 0.8272, 0.3074, 0.6438], ["O", 0.416, 0.2211, 0.8091], ["O", 0.8772, 0.8651, 0.9863], ["O", 0.6571, 0.6036, 0.9862], ["O", 0.2517, 0.0272, 0.8039], ["Ti", 0.2413, 0.4921, 0.9025], ["O", 0.7777, 0.0557, 0.6219], ["O", 0.9496, 0.2947, 0.859], ["O", 0.6266, 0.6158, 0.4597], ["O", 0.709, 0.993, 0.5367], ["Si", 0.7243, 0.5274, 0.8446], ["Ti", 0.3394, 0.415, 0.519], ["O", 0.1417, 0.6181, 0.4439], ["O", 0.4721, 0.5908, 0.7174], ["O", 0.4929, 0.734, 0.9517], ["O", 0.5623, 0.7268, 0.6452], ["O", 0.6891, 0.0489, 0.6943], ["O", 0.1019, 0.4287, 0.6913], ["O", 0.1762, 0.1063, 0.968], ["O", 0.0175, 0.6254, 0.7063], ["O", 0.7701, 0.7851, 0.4954], ["Ti", 0.8411, 0.9937, 0.6795], ["O", 0.4729, 0.4515, 0.4869], ["O", 0.1732, 0.4975, 0.613], ["O", 0.8749, 0.0029, 0.7381], ["O", 0.5858, 0.5563, 0.859], ["O", 0.1436, 0.2096, 0.725], ["Ti", 0.7553, 0.3583, 0.7542], ["Ti", 0.2408, 0.7117, 0.5412], ["O", 0.308, 0.3407, 0.6562], ["O", 0.6615, 0.4855, 0.6503], ["O", 0.7824, 0.285, 0.4828], ["Ti", 0.1, 0.5168, 0.7435], ["O", 0.7761, 0.2055, 0.5661], ["O", 0.3847, 0.361, 0.9845], ["O", 0.8155, 0.4501, 0.7116], ["O", 0.1294, 0.0979, 0.4641], ["O", 0.8833, 0.8548, 0.6498], ["O", 0.1068, 0.566, 0.8836], ["Si", 0.6501, 0.137, 0.9299], ["O", 0.2595, 0.0843, 0.5626], ["O", 0.3846, 0.8076, 0.7668], ["O", 0.4924, 0.0234, 0.7312], ["O", 0.0739, 0.7336, 0.5535], ["O", 0.0771, 0.9505, 0.5954], ["O", 0.2998, 0.1409, 0.8879], ["O", 0.7058, 0.0212, 0.9536], ["Ti", 0.3403, 0.8828, 0.8196], ["O", 0.1881, 0.837, 0.8358], ["O", 0.2914, 0.7531, 0.6957], ["Ti", 0.1541, 0.1654, 0.9153], ["O", 0.5893, 0.0988, 0.8852], ["O", 0.4488, 0.0044, 0.491], ["Ti", 0.0664, 0.7013, 0.9141], ["O", 0.3804, 0.4221, 0.8639], ["Si", 0.146, 0.0822, 0.5951], ["O", 0.1957, 0.3321, 0.9007], ["Ti", 0.9518, 0.7499, 0.5125], ["O", 0.4153, 0.8596, 0.8712], ["Si", 0.7284, 0.8498, 0.542], ["Ti", 0.263, 0.322, 0.7109], ["O", 0.0114, 0.4336, 0.7818], ["Ti", 0.5673, 0.1502, 0.699], ["O", 0.0158, 0.6724, 0.9688], ["Ti", 0.0203, 0.2832, 0.8069], ["O", 0.1758, 0.6678, 0.7573], ["O", 0.7949, 0.6479, 0.8297], ["O", 0.9622, 0.1035, 0.666], ["O", 0.9523, 0.5949, 0.4899], ["O", 0.9139, 0.0729, 0.4939], ["Ti", 0.3865, 0.9, 0.7076], ["O", 0.6987, 0.8767, 0.8546], ["O", 0.2665, 0.4624, 0.7448], ["O", 0.5295, 0.188, 0.549], ["O", 0.4052, 0.5393, 0.628], ["O", 0.0789, 0.0486, 0.8816], ["O", 0.2617, 0.5571, 0.5251], ["Ti", 0.4885, 0.825, 0.6053], ["Si", 0.7975, 0.4436, 0.6595], ["Ti", 0.6301, 0.1175, 0.5931], ["O", 0.4296, 0.9139, 0.6535], ["O", 0.363, 0.625, 0.8897], ["O", 0.6418, 0.1171, 0.4589], ["Ti", 0.3649, 0.8012, 0.9219], ["O", 0.8994, 0.5246, 0.6347], ["O", 0.8693, 0.2395, 0.7659], ["O", 0.9331, 0.7786, 0.8942], ["O", 0.3921, 0.2247, 0.7254], ["O", 0.3535, 0.771, 0.5786], ["Ti", 0.4186, 0.0737, 0.5438], ["O", 0.4029, 0.597, 0.806], ["O", 0.001, 0.1041, 0.8003], ["Ti", 0.6226, 0.01, 0.8379]]}, "definitions": "The barrier for holes is the channel's valence edge less the insulator's, and that for electrons is the insulator's conduction edge less the channel's. By our own rule, the glass's valence edge passes over one filled level for every 20 anions, which in oxides usually puts it 0.2 to 0.7 eV under the highest, and with nitrogen can put it further. Its conduction edge passes over up to as many empty levels that are spread over fewer than ten atoms.", "run_times": ["r²SCAN and HSE06 on the channel's crystal in our DFT code (8 atoms): 40 s on 16 vCPUs (AMD EPYC).", "melt, quench and vibrations of the glass with PET-MAD, 6 runs (105 atoms): 2,420 to 3,205 s each on 4 vCPUs (AMD EPYC).", "r²SCAN relaxation of the glass in our DFT code, 6 runs (105 atoms): 201 to 1,240 s each on 16 vCPUs (AMD EPYC, Intel Xeon).", "levels of the glass in our DFT code, once with HSE06 and twice with dielectric-dependent PBE0, 6 runs (105 atoms): 332 to 901 s each on 16 vCPUs (AMD EPYC, Intel Xeon).", "melt and quench of the insulator on the channel with PET-MAD, 10 runs (224 atoms): 943 to 1,345 s each on 16 vCPUs (AMD EPYC).", "r²SCAN relaxation of the stack in our DFT code, 10 runs (224 atoms): 167 to 336 s each on 16 vCPUs (AMD EPYC)."]}